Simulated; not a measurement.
{"formula": "Ti5Fe4Cu", "space_group": "P4/mmm", "property": "phonon-limited electrical resistivity", "method": {"name": "An attempt at harmonic phonons and their coupling to each spin's electrons by linear response in PBEsol, without spin–orbit coupling", "program": "dft", "known_error": "It leaves out magnons and disorder of the spins, and in our tests it gave 0.24 to 0.79 times the measured resistivities of seven magnets that are ordered at 300 K, and Fe's current a polarisation of 21%, against 77% measured in a film (arXiv:2412.20531)."}, "notes": ["It's in PBEsol since we don't run r²SCAN's linear response on magnets.", "The remaining notes are on the crystal's structure and ground state.", "r²SCAN puts the magnetic metals Cr, Fe and Co too low in energy beside many of their compounds, so one that has been made can seem unstable, most of all where that element is among its competing phases.", "r²SCAN can give a metal moments that are too large, or that the real one lacks, and can choose the wrong order."], "caution": "The crystal's structure or ground state is in some doubt; see the notes after the results.", "values": {"resistivity_300K_microohm_cm": null}, "structure": {"cell": {"a": 2.975, "c": 15.047}, "sites": [["Ti", "1a", 0, 0, 0], ["Ti", "2g", 0, 0, 0.1959], ["Ti", "2g", 0, 0, 0.3916], ["Fe", "2h", 0.5, 0.5, 0.0984], ["Fe", "2h", 0.5, 0.5, 0.2974], ["Cu", "1d", 0.5, 0.5, 0.5]], "relaxed_in": "r²SCAN", "starting_structure": "a calculated one from the Alexandria database"}, "ground_state": {"method": "r²SCAN", "program": "dft", "energy_above_hull_meV_per_atom": 24, "magnetic_order": "ferrimagnetic", "kind_of_order_is_decided_in_this_method": false}, "notes_on_the_results": {"notes": ["No value is given. PBEsol loses its moments, so the response would be of another state than the ground state's. Either state may be the real one.", "The remaining notes are on the crystal's structure and ground state.", "The magnetic order is undecided, since the lowest states are too close to rank with confidence."]}, "run_times": {"this_property": ["PBEsol single point, 3 runs (10 atoms): from 11 s (64 k-points, spin-polarised) to 35 s (676 k-points, spin-polarised) on 4 vCPUs (Intel Xeon), summing to 65 s.", "PBEsol relaxation (10 atoms, 324 k-points, 6 steps): 21 s on 4 vCPUs (Intel Xeon).", "Together these used 5.7 vCPU-minutes."]}}